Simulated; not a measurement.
{"formula": "GaTaO4", "space_group": "C2/m", "property": "infrared spectrum", "method": {"name": "r²SCAN, from the harmonic vibrations at Γ and the Born charges", "program": "dft", "known_error": "In our tests of r²SCAN on 200 measured infrared and Raman lines of 41 crystals, half of the frequencies were within 1.6% and nine in ten within 7%, soft ones worst, but no intensity was compared with a measurement."}, "notes": ["By symmetry, the optical modes are 12Ag + 6Bg, seen in Raman spectra alone; and 5Au + 10Bu, seen in infrared spectra alone.", "Only a few kinds of bond are examined in naming a mode's motion, so it may also stretch others.", "The lines are at their harmonic, transverse frequencies. Stability away from Γ wasn't calculated. Intensities are areas, averaged over directions and for a mole of the formula as it's written. A relative one has the largest as 100, and is null where symmetry forbids the line. Brackets give the direction of the field that is absorbed. Only the main shares of the kinetic energy are given.", "The values leave out spin–orbit coupling.", "The remaining notes are on the crystal's structure and ground state.", "In a wide-gap oxide of Ti, V, Nb, Ta, Mo or W, the gap in r²SCAN is typically 0 to 15% below the measured edge of absorption, by our tests."], "caution": "The crystal's structure or ground state is in some doubt; see the notes after the results.", "values": {"infrared_active_lines": 15, "strongest_line_cm-1": 490, "its_intensity_km_per_mol": 1293, "total_intensity_km_per_mol": 6490, "highest_polar_longitudinal_frequency_cm-1": 1029, "lines": [{"frequency_cm-1": 88, "symmetry": "Bg", "relative_intensity": null, "raman_active": true, "kinetic_energy": "Ta 90%"}, {"frequency_cm-1": 116, "symmetry": "Ag", "relative_intensity": null, "raman_active": true, "kinetic_energy": "Ta 76%"}, {"frequency_cm-1": 142, "symmetry": "Ag", "relative_intensity": null, "raman_active": true, "kinetic_energy": "Ta 53%, Ga 35%"}, {"frequency_cm-1": 146, "symmetry": "Au (∥ b)", "relative_intensity": 0, "raman_active": false, "kinetic_energy": "Ga 62%, Ta 33%"}, {"frequency_cm-1": 180, "symmetry": "Ag", "relative_intensity": null, "raman_active": true, "kinetic_energy": "O 77%, Ga 18%"}, {"frequency_cm-1": 182, "symmetry": "Bg", "relative_intensity": null, "raman_active": true, "kinetic_energy": "Ga 83%"}, {"frequency_cm-1": 216, "symmetry": "Bu (⊥ b)", "relative_intensity": 9, "raman_active": false, "kinetic_energy": "O 47%, Ga 32%, Ta 21%"}, {"frequency_cm-1": 244, "symmetry": "Bu (⊥ b)", "relative_intensity": 28, "raman_active": false, "kinetic_energy": "O 52%, Ga 45%"}, {"frequency_cm-1": 245, "symmetry": "Bg", "relative_intensity": null, "raman_active": true, "kinetic_energy": "O 90%"}, {"frequency_cm-1": 256, "symmetry": "Au (∥ b)", "relative_intensity": 28, "raman_active": false, "kinetic_energy": "O 91%"}, {"frequency_cm-1": 257, "symmetry": "Ag", "relative_intensity": null, "raman_active": true, "kinetic_energy": "Ga 55%, O 26%, Ta 19%"}, {"frequency_cm-1": 269, "symmetry": "Bg", "relative_intensity": null, "raman_active": true, "kinetic_energy": "O 97%"}, {"frequency_cm-1": 271, "symmetry": "Bu (⊥ b)", "relative_intensity": 3, "raman_active": false, "kinetic_energy": "O 69%, Ga 18%"}, {"frequency_cm-1": 277, "symmetry": "Au (∥ b)", "relative_intensity": 23, "raman_active": false, "kinetic_energy": "O 93%"}, {"frequency_cm-1": 292, "symmetry": "Bu (⊥ b)", "relative_intensity": 9, "raman_active": false, "kinetic_energy": "O 43%, Ga 43%"}, {"frequency_cm-1": 297, "symmetry": "Ag", "relative_intensity": null, "raman_active": true, "kinetic_energy": "Ga 62%, O 23%"}, {"frequency_cm-1": 337, "symmetry": "Ag", "relative_intensity": null, "raman_active": true, "kinetic_energy": "O 87%"}, {"frequency_cm-1": 344, "symmetry": "Bu (⊥ b)", "relative_intensity": 25, "raman_active": false, "kinetic_energy": "O 82%, Ta 17%"}, {"frequency_cm-1": 372, "symmetry": "Bu (⊥ b)", "relative_intensity": 62, "raman_active": false, "kinetic_energy": "O 88%"}, {"frequency_cm-1": 407, "symmetry": "Ag", "relative_intensity": null, "raman_active": true, "kinetic_energy": "O 91%"}, {"frequency_cm-1": 424, "symmetry": "Ag", "relative_intensity": null, "raman_active": true, "kinetic_energy": "O 90%"}, {"frequency_cm-1": 428, "symmetry": "Bu (⊥ b)", "relative_intensity": 31, "raman_active": false, "kinetic_energy": "O 87%", "motion": "stretches Ga–O"}, {"frequency_cm-1": 484, "symmetry": "Ag", "relative_intensity": null, "raman_active": true, "kinetic_energy": "O 99%", "motion": "stretches Ta–O"}, {"frequency_cm-1": 490, "symmetry": "Au (∥ b)", "relative_intensity": 100, "raman_active": false, "kinetic_energy": "O 93%", "motion": "stretches Ga–O"}, {"frequency_cm-1": 497, "symmetry": "Bu (⊥ b)", "relative_intensity": 23, "raman_active": false, "kinetic_energy": "O 96%", "motion": "stretches Ta–O"}, {"frequency_cm-1": 498, "symmetry": "Ag", "relative_intensity": null, "raman_active": true, "kinetic_energy": "O 92%"}, {"frequency_cm-1": 551, "symmetry": "Bg", "relative_intensity": null, "raman_active": true, "kinetic_energy": "O 96%", "motion": "stretches Ta–O and Ga–O"}, {"frequency_cm-1": 675, "symmetry": "Au (∥ b)", "relative_intensity": 49, "raman_active": false, "kinetic_energy": "O 98%", "motion": "stretches Ta–O"}, {"frequency_cm-1": 705, "symmetry": "Bg", "relative_intensity": null, "raman_active": true, "kinetic_energy": "O 99%", "motion": "stretches Ta–O and Ga–O"}, {"frequency_cm-1": 779, "symmetry": "Ag", "relative_intensity": null, "raman_active": true, "kinetic_energy": "O 96%", "motion": "stretches Ta–O and Ga–O"}, {"frequency_cm-1": 790, "symmetry": "Bu (⊥ b)", "relative_intensity": 52, "raman_active": false, "kinetic_energy": "O 97%", "motion": "stretches Ta–O and Ga–O"}, {"frequency_cm-1": 928, "symmetry": "Ag", "relative_intensity": null, "raman_active": true, "kinetic_energy": "O 97%", "motion": "stretches Ta–O and Ga–O"}, {"frequency_cm-1": 938, "symmetry": "Bu (⊥ b)", "relative_intensity": 59, "raman_active": false, "kinetic_energy": "O 97%", "motion": "stretches Ta–O and Ga–O"}]}, "structure": {"cell": {"a": 12.488, "b": 3.803, "c": 6.599, "beta": 107.87}, "sites": [["Ga", "4i", 0.1964, 0, 0.3129], ["Ta", "4i", 0.1045, 0, 0.7286], ["O", "4i", 0.0548, 0, 0.3678], ["O", "4i", 0.1382, 0, 0.0154], ["O", "4i", 0.2583, 0, 0.6459], ["O", "4i", 0.3632, 0, 0.2989]], "relaxed_in": "r²SCAN", "starting_structure": "a calculated one from the Open Quantum Materials Database"}, "ground_state": {"method": "r²SCAN", "program": "dft", "energy_above_hull_meV_per_atom": 11, "magnetic_order": "none"}, "notes_on_the_results": {"notes": ["The Born charges, as means over directions and each element's atoms, are 3.66 for Ga, 5.76 for Ta and −2.35 for O. A line's dipole needn't follow from the mean Born charges, since their principal values run from 4.61 to 6.79 for Ta and from −5.22 to −1.00 for O.", "The remaining notes are on the crystal's structure and ground state.", "The crystal lies 11 meV per atom above another structure of this formula, one built by analogy with a form of InTaO₄, in space group P2/c."]}, "run_times": {"this_property": ["r²SCAN DFPT Γ-point phonons, permittivity and Born charges with their ground state (12 atoms, 72 k-points, further k-points of its own for the field's response): 40 s on 16 vCPUs (AMD EPYC)."]}}